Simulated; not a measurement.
{"formula": "CsCr(PO4)2", "space_group": "C2/m", "property": "magnetic ordering temperature, exchange couplings and magnons", "method": {"name": "r²SCAN linear response, with a classical Monte Carlo", "program": "The DFT code and UppASD 6.0.2"}, "notes": ["These values belong to the calculated collinear order, which may well not be the real one, and another order would have others.", "The spins are turned slightly, with all the electrons free to relax, and the energy is mapped on E = −Σ J e·e over pairs of unit vectors, so a positive J favours parallel spins.", "The response leaves out the U with which the crystal was relaxed.", "The Curie–Weiss temperature is much rougher than an ordering temperature, and can have the wrong sign where couplings compete.", "A coupling's neighbours are the number of such pairs that an atom of its first site has, on average.", "The remaining notes are on the crystal's structure and ground state.", "r²SCAN+U can choose the wrong magnetic order, or give one to a crystal that really has none."], "caution": "Some of these results are doubtful; see the notes after them.", "structure": {"cell": {"a": 8.085, "b": 5.123, "c": 8.772, "beta": 95.56}, "sites": [["Cs", "2a", 0, 0, 0], ["Cr", "2c", 0, 0, 0.5], ["P", "4i", 0.3714, 0, 0.6748], ["O", "4i", 0.2288, 0, 0.5432], ["O", "4i", 0.3197, 0, 0.8333], ["O", "8j", 0.0183, 0.2578, 0.3498]], "relaxed_in": "r²SCAN+U (U = 1 eV on Cr)", "starting_structure": "a calculated one from the Alexandria database"}, "values": {"curie_temperature_K": 180, "mean_field_temperature_K": 330, "curie_weiss_temperature_K": 330, "model_keeps_the_order": true, "magnon_bandwidth_meV": 256, "spin_wave_stiffness_meV_Å2": 265, "exchange_stiffness_pJ_per_m": 0.59, "mean_spins_with_what_they_induce_μB": {"Cr": 1.0}, "chief_couplings": [{"pair": "Cr–Cr", "distance_Å": 4.79, "neighbours": 4, "J_meV": 13.6}, {"pair": "Cr–Cr", "distance_Å": 5.12, "neighbours": 2, "J_meV": 13.0}, {"pair": "Cr–Cr", "distance_Å": 8.77, "neighbours": 2, "J_meV": 0.02}, {"pair": "Cr–Cr", "distance_Å": 10.25, "neighbours": 2, "J_meV": 1.4}]}, "ground_state": {"method": "r²SCAN+U", "program": "dft", "energy_above_hull_meV_per_atom": 99, "magnetic_order": "ferromagnetic", "kind_of_order_is_decided_in_this_method": false}, "notes_on_the_results": {"notes": ["An oxide or a halide without a gap is often a false metal, whose couplings can be far from the real crystal's.", "In this calculation it is a metal.", "All of one atom's couplings add up to: Cr +85.4 meV. The model fades them out between 12 and 24 Å, and each sum is of the faded ones, though the chief couplings are given whole.", "In the model this order is stable against every small turn, so no spiral, canting or other order lies lower.", "In one direction its order has next to no stiffness, since its layers or chains are hardly coupled or since couplings cancel, and a lone layer or chain of such spins never quite orders. So the Monte Carlo's figure is only an estimate: the temperature at which the order spreads across the finite sample that was simulated, or across one of its layers. Whether and where the real crystal orders would depend on its anisotropy and on quantum fluctuations, which are left out.", "The magnons are from linear spin-wave theory without anisotropy. Their stiffness is the geometric mean of three principal values that run from 13 to 1500 meV Å². The higher magnons would be broadened by the electrons' spin flips. The model holds these small moments at a fixed size, so its magnons may be far off.", "The response is on a k-mesh of 540 points, with a smearing of 0.1 eV.", "Moments this small change their size as they turn, which the model leaves out, so the temperatures may be wrong by a factor of two or more.", "A metal's distant couplings converge slowly. In our test on 142 metals of up to 16 atoms, by the force theorem, a k-mesh 1.5 times as fine, with the couplings faded out by 36 Å, changed the mean-field temperature by a median 1%. It changed those stiffnesses and magnon speeds that we would give as values by a median 3%, and one in ten by over 14%, and it reversed the order's stability against small turns in 9 of the metals.", "The remaining notes are on the crystal's structure and ground state.", "The magnetic order is undecided, since the lowest states are too close to rank with confidence.", "The crystal comes out as a metal with its U, which suits insulators: a U favours moments, and an order of charges or orbitals that would open a gap can be missed."]}, "run_times": {"this_property": ["r²SCAN single point (12 atoms, 96 k-points, spin-polarised, light settings): 31 s on 4 vCPUs (Intel Xeon).", "r²SCAN single point with exchange couplings (12 atoms, 540 k-points, spin-polarised): 25 min on 8 vCPUs (Intel Xeon).", "UppASD, classical Heisenberg Monte Carlo temperature scan with the model's ground state and spin waves (1 spin and 161 couplings per cell, supercells of some thousands of spins): 3.8 min on 2 vCPUs (AMD EPYC).", "Together these used 3.5 vCPU-hours."]}}